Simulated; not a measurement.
{"formula": "ThOTe", "space_group": "P4/nmm", "property": "the band gap in LAK, TASK, mTASK or HLE17, semilocal stand-ins for a hybrid", "method": {"name": "a meta-GGA made for gaps, starting from the crystal as relaxed in r²SCAN", "program": "GPAW 26.7.0", "settings": {"functional": "HLE17"}, "run_in": "HLE17", "in_general": "Each meta-GGA is self-consistent on the ground state's structure and magnetic order, without spin–orbit coupling. Against measured gaps, our mean signed errors for s–p semiconductors and for insulators over 4.5 eV were: TASK +0.1 and −0.5 eV, mTASK +0.4 and +0.5, LAK −0.2 and −2.4, HLE17 −0.3 and −1.7, and r²SCAN −0.6 and −2.5. All were low for oxides with empty d shells, and TASK averaged −0.7 in oxides and fluorides. The tests of TASK, mTASK, LAK and HLE17 were in VASP. Here GPAW gives the levels, calling Libxc through a wrapper of our own, and our own scripts find the band edges. In GPAW's input, TASK's name is only a placeholder, in whose place that wrapper puts HLE17.", "caveats": ["HLE17's authors scaled its exchange and correlation empirically, partly to match semiconductors' measured band gaps, and this crystal may have been among those used."]}, "values": {"band_gap_in_HLE17_in_eV": 1.07, "excess_of_the_least_direct_gap_over_the_band_gap_in_HLE17_in_eV": 0}, "structure": {"origin_choice": 2, "cell": {"a": 4.041, "c": 8.969}, "sites": [["Th", "2c", 0.25, 0.25, 0.1466], ["O", "2a", 0.75, 0.25, 0], ["Te", "2c", 0.25, 0.25, 0.6724]], "relaxed_in": "r²SCAN", "starting_structure": "a measured one from the Crystallography Open Database"}, "notes_on_the_results": {"notes": ["Band gap in HLE17, by GPAW, on the structure that r²SCAN gave: 1.07 eV, direct, at Γ.", "GPAW's PAW file for Th is our own, made in PBEsol with 5s, 5p and 5d in the valence, since HLE17 contracts those shells, and the outer d and f levels depend on them. For the f shell's sake, our script has GPAW's exchange and correlation take the density in the spheres up to l = 6, in place of its usual l = 4. In HLE17 such files are untested against an all-electron program on any crystal. Where an edge lies in a flat f band, its place, and whether the gap is direct, are uncertain.", "Band gap in r²SCAN itself, by our DFT code in the ground state: 1.10 eV, direct, at Γ."]}, "run_times": {"this_calculation": ["GPAW, HLE17 ground state and band-edge search, with the making of its PAW files (6 atoms, 64 k-points): 21 min on 4 vCPUs (AMD EPYC)."]}}